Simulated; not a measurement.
{"formula": "Ag3In", "space_group": "I4/mmm", "property": "relaxed structure and formation energy", "method": {"name": "r²SCAN", "program": "dft", "known_error": "On alloys and other crystals with few anions or none in our tests, it missed measured formation enthalpies by 0.05 eV per atom and volumes by 1.5% on average. Its competing phases and elements may have used any of our builds. Put on one zero, their energies agreed within 0.13 meV per atom in nine of ten, but about one magnetic run in fifty ended in another state."}, "notes": ["A learned potential took the relaxation's first steps, and DFT finished it. No distortion of lower symmetry was looked for, except any that an order of spins or orbitals brings, so the crystal may be unstable against one.", "The hull is built from a list of measured and predicted phases of these elements, in the same method. Most of those were relaxed by a learned potential and then loosely by DFT, which in a few left the potential's cell as it was.", "In our tests the cohesive energies of 22 transition metals missed by 0.4 eV per atom on average, and a compound carries its elements' errors in proportion.", "The states at the Fermi level are averaged over about 0.1 eV.", "A label such as Ag1 counts that element's sites, in the structure's order.", "The formation energy is relative to fcc Ag and tetragonal In."], "structure": {"cell": {"a": 4.19, "c": 16.713}, "sites": [["Ag", "4c", 0, 0.5, 0], ["Ag", "4d", 0, 0.5, 0.25], ["Ag", "4e", 0, 0, 0.1236], ["In", "4e", 0, 0, 0.374]], "relaxed_in": "r²SCAN", "before_relaxation": {"source": "a calculated one from the Alexandria database", "space_group": "I4/mmm", "cell": {"a": 4.18, "c": 17.358}, "sites": [["Ag", "4c", 0, 0.5, 0], ["Ag", "4d", 0, 0.5, 0.25], ["Ag", "4e", 0, 0, 0.124], ["In", "4e", 0, 0, 0.374]]}}, "values": {"formation_energy_eV_per_atom": -0.045, "energy_above_hull_meV_per_atom": 10, "cohesive_energy_eV_per_atom": 2.8, "band_gap_eV": 0.0, "states_at_fermi_level_per_eV_per_atom": 0.27, "unenhanced_sommerfeld_coefficient_mJ_per_K2_per_mol_of_atoms": 0.63, "density_g_per_cm3": 9.92, "volume_Å3_per_atom": 18.34, "magnetic_order": "none", "dimensions_of_bonding": 3, "is_polar": false, "nearest_neighbours_Å": {"Ag–Ag": 2.94, "Ag–In": 2.95}, "neighbours": {"Ag1": "8 Ag (4 at 2.94 and 4 at 2.96 Å) and 4 In at 2.97 Å [cuboctahedron]", "Ag2": "4 In at 2.95 Å and 8 Ag (4 at 2.96 and 4 at 2.98 Å) [cuboctahedron]", "Ag3": "8 Ag (4 at 2.94 and 4 at 2.98 Å) and 4 In at 2.96 Å [cuboctahedron]", "In": "12 Ag (4 at 2.95, 4 at 2.96 and 4 at 2.97 Å) [cuboctahedron]"}, "lowest_mixture_of_other_formulas": [{"formula": "Ag10In3", "space_group": "P6_3/m", "share_of_atoms": 0.956, "formation_energy_eV_per_atom": -0.051, "structure_is_by_analogy": true}, {"formula": "AgIn2", "space_group": "Fm-3m", "share_of_atoms": 0.044, "formation_energy_eV_per_atom": -0.066, "structure_is_by_analogy": true}], "energy_above_that_mixture_meV_per_atom": 7}, "measured": ["Measured on InAg3 (Pm-3m): volume 17.79 Å³/atom (diffraction)."], "notes_on_the_results": {"notes": ["The crystal lies 10 meV per atom above another structure of this formula, one built by analogy with a form of Au₃In, in space group Pmmn. That structure has a formation energy of −0.054 eV per atom and 18.3 Å³ per atom, and is listed with 8 atoms in its primitive cell. On its own mesh of k-points, that structure's gap is zero in r²SCAN.", "The AgIn₂ in the mixture lies 19 meV per atom below a measured form, which is in space group I4/mcm (COD 1509415).", "Another structure of this formula, a measured one (COD 1510013) in space group Pm-3m, lies 3 meV per atom above the crystal, which counts as a tie, and has nearly the same volume.", "No lower state came from starting with parallel spins."]}, "run_times": {"relaxation_and_ground_state": ["The learned potential PET-MAD, first guess at the structure, which DFT may not use (8 atoms): 16 s on 4 vCPUs (AMD EPYC).", "r²SCAN single point, 5 runs (8 atoms): from 7 s (243 k-points, light settings) to 14 s (576 k-points) on 4 vCPUs (Intel Xeon), summing to 55 s.", "r²SCAN relaxation (8 atoms, 243 k-points, 9 steps): 18 s on 4 vCPUs (Intel Xeon).", "r²SCAN relaxation (8 atoms, 576 k-points, 9 steps): 18 s on 16 vCPUs (Intel Xeon).", "r²SCAN single point with band energies (8 atoms, 400 k-points, bands at 157 k-points): 4 s on 16 vCPUs (AMD EPYC).", "Together these used 12 vCPU-minutes."]}}